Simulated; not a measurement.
{"material": "P6/mmm CoSn(0001) on I4/mmm MoSi₂(110)", "family": "joints between two conductors", "design": {"substrate": "MoSi2", "film": "CoSn", "fit": 1}, "method": "One abrupt interface between two stoichiometric slabs in vacuum, at 0 K, with the film strained to the substrate. Indices are on the axes of each space group's standard setting. Each crystal was relaxed beforehand in r²SCAN+rVV10 in VASP. The learned potential PET-MAD ranked its faces and endings, and with D3 chose the arrangement, and but for magnetic metals and some other magnets set the film's thinning and inner displacements and each slab's far face, which DFT holds as they are. r²SCAN+rVV10 in our DFT code (PAW, 480 eV, dipole correction) relaxed up to 6 Å on each side of the interface, and the same atoms of each slab alone, for up to three pairs of endings. The values are those of the pair with the highest work of separation less the cost of its two cuts, which is the potential's less what the bare slabs gain in DFT.", "check_against_measurements": {"summary": "The works were compared with published values for 30 pairs. The 6 pairs of solid elements, whose values rest on estimated surface energies, were 0.27 J/m² off (root mean square), but the 24 of a metal on a carbide, nitride or boride, mostly measured as liquid drops and then raised by 28% (the median by which the solid metals' calculated surface energies exceed their liquids' measured surface tensions), were 1.3 J/m² too high on average, and their differences hardly beat predicting none (1.15 against 1.26 J/m²). The work functions of 41 faces, nearly all of elements, were 0.31 eV off, and 0.11 eV too low on average. Works between other compounds, and the distance, are unchecked. About a fifth of the library was added after this comparison: most of its magnets, ordered alloys and semimetals, every crystal of over 24 atoms, and those with Pr, Nd or a noble gas.", "properties": {"work of separation": {"bar": "missed, with an error in a change of 1.18 J/m², against a bar of 0.45 and 1.44 for predicting no change", "least_change_taken_as_resolved": "1.45 J/m²"}, "contact potential": {"bar": "missed, with an error in a change of 0.41 eV, against a bar of 0.30 and 0.82 for predicting no change", "least_change_taken_as_resolved": "0.45 eV"}}}, "warnings": ["CoSn is taken to have no magnetic order, and so has no spin here, whether or not r²SCAN would give it a moment.", "Nothing tests how far the two crystals would react in time, or whether this interface could be grown. Other faces, endings or oxygen contents can give very different values."], "substrate": {"formula": "MoSi2", "space_group": "I4/mmm", "lattice_lengths_A": [3.198, 3.198, 7.817], "face": "(110)", "cells_in_the_ending": 1, "outer_planes_before_relaxing": "MoSi₂, MoSi₂ at 2.3 Å", "on_the_relaxed_bare_face": "each element's outermost atom lies at a depth of 0.0 Å for Si and 0.1 Å for Mo", "bare_work_function_eV": 4.17}, "film": {"formula": "CoSn", "space_group": "P6/mmm", "lattice_lengths_A": [5.231, 5.231, 4.174], "face": "(0001)", "cells_in_the_ending": 1, "outer_planes_before_relaxing": "Co₃Sn, Sn₂ at 2.1 Å", "on_the_relaxed_bare_face": "each element's outermost atom lies at a depth of 0.0 Å for Sn and 0.4 Å for Co", "note": "The lattice lengths are the unstrained crystal's, and the bare levels the strained film's.", "bare_work_function_eV": 4.74}, "fit": "3 cells of CoSn(0001) on 4 of MoSi₂(110), with [01-10] along [1-11], in 70.7 Å² and 126 atoms; the film is strained by −0.2% and −0.4% in the plane and +0.2% along its normal", "values": {"work_of_separation_J_per_m2": 4.28, "shortest_distance_across_A": 2.34, "contact_potential_eV": 0.56}, "standard_errors": {}, "definitions": {"work_of_separation_J_per_m2": "The energy to part the interface into two relaxed slabs, with the film still strained.", "shortest_distance_across_A": "The shortest distance between an atom of the substrate and one of the film.", "contact_potential_eV": "The film's work function less the substrate's, on the bare faces that join."}, "search": ["the learned potential PET-MAD, with D3's dispersion, relaxed 30 placings of 3 pairs of endings, and has a work of separation of 4.64 J/m² for this one", "MoSi₂ ends, before relaxing and in one cell of its face, in MoSi₂, MoSi₂ at 2.3 Å", "CoSn ends, before relaxing and in one cell of its face, in Co₃Sn, Sn₂ at 2.1 Å"], "other_endings": [], "bonding": "shortest distance across 2.34 Å (Co–Si, the film's atom first); contacts within 1.17 times their covalent radii and 0.7 Å of both atoms' shortest: Co–Si 25.5 per nm² at 2.34–2.48 Å, Co–Mo 12.7 per nm² at 2.53–2.63 Å, Sn–Mo 4.2 per nm² at 2.89–2.96 Å, Sn–Si 2.8 per nm² at 2.92 Å", "structure": {"cell_A": [[9.031, 0.0, 0.0], [-4.502, 7.829, 0.0], [0.0, 0.0, 38.4]], "symbols": "Mo Si Si Mo Si Si Mo Si Si Mo Si Si Mo Si Si Mo Si Si Mo Si Si Mo Si Si Mo Si Si Mo Si Si Mo Si Si Mo Si Si Mo Si Si Mo Si Si Mo Si Si Mo Si Si Mo Si Si Mo Si Si Mo Si Si Mo Si Si Mo Si Si Mo Si Si Mo Si Si Mo Si Si Sn Sn Co Co Co Sn Sn Sn Co Co Co Sn Sn Sn Co Co Co Sn Sn Sn Co Co Co Sn Sn Sn Co Co Co Sn Sn Sn Co Co Co Sn Sn Sn Co Co Co Sn Sn Sn Co Co Co Sn Sn Sn Co Co Co Sn", "substrate_atoms": 72, "positions_from_the_learned_potential_A": [[1.14, 1.96, 7.44], [-1.14, 3.28, 7.36], [3.41, 0.65, 7.36], [0.0, 0.0, 9.63], [2.25, 1.31, 9.59], [0.02, 2.61, 9.59], [1.13, 1.96, 11.85], [-1.13, 3.27, 11.85], [3.4, 0.65, 11.85], [0.0, 0.0, 14.1], [2.25, 1.31, 14.11], [0.02, 2.6, 14.11], [1.13, 1.96, 16.35], [-1.15, 3.26, 16.37], [3.41, 0.62, 16.37], [0.04, 0.06, 18.53], [2.3, 1.31, 18.63], [-0.0, 2.65, 18.63], [-1.11, 5.88, 7.44], [-3.39, 7.19, 7.36], [1.16, 4.56, 7.36], [-2.25, 3.92, 9.63], [0.0, 5.23, 9.59], [-2.24, 6.52, 9.59], [-1.12, 5.87, 11.85], [-3.38, 7.18, 11.85], [1.15, 4.56, 11.85], [6.78, 3.92, 14.09], [-0.01, 5.23, 14.1], [-2.23, 6.52, 14.11], [-1.13, 5.86, 16.34], [-3.37, 7.18, 16.38], [1.13, 4.57, 16.33], [6.73, 3.93, 18.51], [0.01, 5.2, 18.62], [-2.23, 6.5, 18.7], [5.65, 1.96, 7.44], [3.38, 3.28, 7.36], [7.92, 0.65, 7.36], [4.52, 0.0, 9.63], [6.77, 1.31, 9.59], [4.53, 2.61, 9.59], [5.65, 1.96, 11.85], [3.38, 3.27, 11.85], [7.91, 0.65, 11.85], [0.02, 7.83, 14.09], [6.76, 1.31, 14.11], [4.54, 2.6, 14.1], [5.65, 1.94, 16.34], [3.4, 3.26, 16.33], [7.91, 0.66, 16.38], [0.06, 7.79, 18.51], [6.76, 1.3, 18.7], [4.51, 2.59, 18.62], [3.4, 5.88, 7.44], [1.13, 7.19, 7.36], [5.67, 4.56, 7.36], [2.27, 3.92, 9.63], [4.52, 5.23, 9.59], [2.28, 6.52, 9.59], [3.4, 5.87, 11.85], [1.13, 7.18, 11.85], [5.66, 4.56, 11.85], [2.26, 3.91, 14.09], [4.51, 5.23, 14.1], [2.28, 6.52, 14.1], [3.4, 5.88, 16.33], [1.15, 7.17, 16.34], [5.65, 4.57, 16.35], [2.27, 3.92, 18.46], [4.48, 5.21, 18.61], [2.29, 6.48, 18.61], [3.76, 6.48, 31.04], [6.76, 1.26, 31.04], [5.25, 1.26, 28.9], [7.51, 2.56, 28.9], [3.0, 7.78, 28.9], [0.73, 1.26, 28.94], [3.76, 6.48, 26.81], [6.76, 1.26, 26.81], [5.25, 1.26, 24.74], [7.51, 2.56, 24.74], [3.01, 7.78, 24.74], [0.74, 1.26, 24.61], [3.75, 6.47, 22.66], [6.76, 1.25, 22.66], [5.25, 1.4, 20.56], [-1.4, 2.49, 20.52], [2.89, 7.7, 20.51], [0.71, 1.21, 21.15], [3.75, 1.26, 31.04], [2.25, 3.87, 31.04], [0.74, 3.87, 28.9], [3.0, 5.17, 28.9], [2.99, 2.56, 28.9], [5.25, 3.87, 28.94], [3.75, 1.26, 26.81], [2.25, 3.87, 26.81], [0.75, 3.87, 24.74], [3.0, 5.17, 24.74], [3.0, 2.57, 24.74], [5.26, 3.87, 24.62], [3.73, 1.28, 22.66], [2.25, 3.87, 22.65], [0.76, 3.87, 20.51], [3.0, 5.16, 20.54], [2.99, 2.58, 20.51], [5.33, 3.87, 21.14], [-0.76, 3.87, 31.04], [-2.26, 6.48, 31.04], [5.26, 6.48, 28.9], [-1.51, 7.78, 28.9], [-1.52, 5.17, 28.9], [0.74, 6.48, 28.94], [-0.76, 3.87, 26.81], [-2.26, 6.48, 26.81], [5.26, 6.48, 24.74], [-1.51, 7.78, 24.74], [-1.52, 5.17, 24.74], [0.74, 6.48, 24.61], [-0.74, 3.86, 22.66], [-2.27, 6.48, 22.66], [5.25, 6.34, 20.51], [2.88, 0.02, 20.53], [-1.39, 5.23, 20.56], [0.71, 6.55, 21.14]], "relaxed_positions_A": [[1.14, 1.96, 7.44], [-1.14, 3.28, 7.36], [3.41, 0.65, 7.36], [0.0, 0.0, 9.63], [2.25, 1.31, 9.59], [0.02, 2.61, 9.59], [1.13, 1.96, 11.85], [-1.13, 3.27, 11.85], [3.4, 0.65, 11.85], [0.0, 0.0, 14.1], [2.25, 1.31, 14.12], [0.01, 2.6, 14.12], [1.13, 1.96, 16.36], [-1.14, 3.27, 16.39], [3.41, 0.64, 16.39], [0.04, 0.06, 18.55], [2.29, 1.31, 18.65], [-0.0, 2.64, 18.65], [-1.11, 5.88, 7.44], [-3.39, 7.19, 7.36], [1.16, 4.56, 7.36], [-2.25, 3.92, 9.63], [0.0, 5.23, 9.59], [-2.24, 6.52, 9.59], [-1.12, 5.87, 11.85], [-3.38, 7.18, 11.85], [1.15, 4.56, 11.85], [6.78, 3.92, 14.1], [-0.01, 5.23, 14.11], [-2.24, 6.52, 14.12], [-1.13, 5.87, 16.36], [-3.38, 7.18, 16.39], [1.13, 4.56, 16.34], [6.74, 3.95, 18.57], [0.02, 5.21, 18.64], [-2.24, 6.51, 18.71], [5.65, 1.96, 7.44], [3.38, 3.28, 7.36], [7.92, 0.65, 7.36], [4.52, 0.0, 9.63], [6.77, 1.31, 9.59], [4.53, 2.61, 9.59], [5.65, 1.96, 11.85], [3.38, 3.27, 11.85], [7.91, 0.65, 11.85], [0.02, 7.83, 14.1], [6.77, 1.31, 14.12], [4.53, 2.6, 14.11], [5.65, 1.95, 16.36], [3.39, 3.25, 16.34], [7.91, 0.65, 16.39], [0.06, 7.81, 18.57], [6.76, 1.31, 18.71], [4.51, 2.62, 18.64], [3.4, 5.88, 7.44], [1.13, 7.19, 7.36], [5.67, 4.56, 7.36], [2.27, 3.92, 9.63], [4.52, 5.23, 9.59], [2.28, 6.52, 9.59], [3.4, 5.87, 11.85], [1.13, 7.18, 11.85], [5.66, 4.56, 11.85], [2.26, 3.91, 14.1], [4.52, 5.23, 14.11], [2.28, 6.52, 14.11], [3.4, 5.87, 16.34], [1.14, 7.18, 16.36], [5.65, 4.57, 16.36], [2.27, 3.93, 18.49], [4.46, 5.21, 18.63], [2.29, 6.46, 18.63], [3.74, 6.46, 31.1], [6.75, 1.25, 31.11], [5.24, 1.25, 28.96], [7.5, 2.55, 28.96], [2.99, 7.77, 28.97], [0.72, 1.24, 29.0], [3.74, 6.46, 26.88], [6.75, 1.24, 26.88], [5.24, 1.21, 24.81], [7.49, 2.56, 24.8], [3.02, 7.78, 24.8], [0.73, 1.25, 24.7], [3.73, 6.45, 22.72], [6.75, 1.24, 22.73], [5.22, 1.38, 20.6], [-1.43, 2.48, 20.57], [2.87, 7.67, 20.54], [0.69, 1.19, 21.13], [3.73, 1.24, 31.1], [2.24, 3.85, 31.11], [0.73, 3.86, 28.96], [2.99, 5.16, 28.96], [2.98, 2.55, 28.97], [5.24, 3.85, 29.0], [3.74, 1.24, 26.88], [2.24, 3.85, 26.88], [0.73, 3.85, 24.8], [2.99, 5.16, 24.81], [2.98, 2.55, 24.8], [5.24, 3.85, 24.68], [3.72, 1.26, 22.72], [2.23, 3.85, 22.71], [0.75, 3.85, 20.57], [2.98, 5.14, 20.6], [2.97, 2.56, 20.56], [5.33, 3.85, 21.16], [-0.78, 3.85, 31.1], [-2.27, 6.46, 31.11], [5.25, 6.47, 28.96], [-1.52, 7.77, 28.96], [-1.53, 5.16, 28.97], [0.73, 6.46, 29.0], [-0.78, 3.85, 26.88], [-2.27, 6.46, 26.88], [5.25, 6.49, 24.8], [-1.51, 7.76, 24.8], [-1.55, 5.14, 24.81], [0.73, 6.46, 24.68], [-0.75, 3.84, 22.72], [-2.28, 6.46, 22.73], [5.23, 6.31, 20.54], [2.87, -0.01, 20.58], [-1.4, 5.21, 20.6], [0.69, 6.53, 21.16]], "largest_force_eV_per_A": 0.041}, "run_times": ["structure search with the learned potential PET-MAD and D3 (126 atoms): 157 s on 16 vCPUs (AMD EPYC).", "r²SCAN+rVV10 relaxation of a slab in our DFT code, 3 runs (54 to 126 atoms): 48 to 777 s each on 16 vCPUs (AMD EPYC).", "r²SCAN+rVV10 single point of a slab in our DFT code, 3 runs (54 to 126 atoms): 39 to 191 s each on 16 vCPUs (AMD EPYC)."]}